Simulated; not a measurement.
{"formula": "BaZnOSe", "space_group": "Cmcm", "property": "relaxed structure and formation energy", "method": {"name": "r²SCAN", "program": "dft", "known_error": "On compounds other than oxides and halides in our tests, it missed measured formation enthalpies by 0.06 eV per atom and volumes by 1.6% on average. Its competing phases and elements may have used any of our builds. Put on one zero, their energies agreed within 0.13 meV per atom in nine of ten, but about one magnetic run in fifty ended in another state."}, "notes": ["The hull is built from a list of measured and predicted phases of these elements, in the same method. Most of those were relaxed by a learned potential and then loosely by DFT, which in a few left the potential's cell as it was.", "The formation energy is relative to bcc Ba, hcp Zn, O₂ molecules and trigonal Se.", "The gap of an oxide of Zn, Cd, In or tetravalent Sn in r²SCAN is often half the real one."], "values": {"formation_energy_eV_per_atom": -1.988, "energy_above_hull_meV_per_atom": 25, "cohesive_energy_eV_per_atom": 4.21, "band_gap_eV": 2.41, "gap_is_direct": true, "least_direct_gap_eV": 2.41, "density_g_per_cm3": 5.91, "volume_Å3_per_atom": 20.92, "magnetic_order": "none", "dimensions_of_bonding": 3, "is_polar": false, "nearest_neighbours_Å": {"Zn–O": 1.98, "Zn–Se": 2.43, "Ba–O": 2.9}, "neighbours": {"Ba": "4 O at 2.90 Å, 2 Zn at 3.30 Å and 4 Se (2 at 3.32 and 2 at 3.39 Å) [1 more Se at 3.92 Å]", "Zn": "2 O at 1.98 Å (103° apart) and 2 Se at 2.43 Å [ZnO₂Se₂ tetrahedron, angles 103 to 114°]", "O": "2 Zn at 1.98 Å (180° apart) and 4 Ba at 2.90 Å", "Se": "2 Zn at 2.43 Å (114° apart) and 4 Ba (2 at 3.32 and 2 at 3.39 Å)"}, "shortest_distances_of_other_pairs_Å": {"Zn–Zn": 3.96}, "lowest_mixture_of_other_formulas": [{"formula": "BaSe", "space_group": "Fm-3m", "share_of_atoms": 0.5, "formation_energy_eV_per_atom": -2.389, "structure_is_from": "the Materials Project"}, {"formula": "ZnO", "space_group": "P6_3mc", "share_of_atoms": 0.5, "formation_energy_eV_per_atom": -1.636, "structure_is_from": "the Materials Project"}], "energy_above_that_mixture_meV_per_atom": 25}, "structure": {"cell": {"a": 4.081, "b": 13.257, "c": 6.187}, "sites": [["Ba", "4c", 0, 0.3977, 0.25], ["Zn", "4c", 0, 0.0932, 0.25], ["O", "4a", 0, 0, 0], ["Se", "4c", 0, 0.6934, 0.25]], "relaxed_in": "r²SCAN", "before_relaxation": {"source": "a calculated one from the Open Quantum Materials Database", "space_group": "Pnma", "cell": {"a": 6.352, "b": 4.181, "c": 13.625}, "sites": [["Ba", "4c", 0.2471, 0.25, 0.127], ["Zn", "4c", 0.2093, 0.25, 0.829], ["O", "4c", 0.4105, 0.25, 0.7175], ["Se", "4c", 0.2454, 0.25, 0.4293]]}}, "notes_on_the_results": {"notes": ["DFT reaches this structure both by itself and after a learned potential has taken the relaxation's first steps. No distortion of lower symmetry was looked for, except any that an order of spins or orbitals brings, so the crystal may be unstable against one.", "The crystal's relaxation began in space group Pnma with 16 atoms in the primitive cell, and ended within 0.03 Å of the higher symmetry of space group Cmcm.", "Through its 4 O and 4 Se, Ba shares faces with 2 Ba, edges with 6 Ba and 7 Zn, and corners with 6 Ba and 2 Zn. Through its 2 O and 2 Se, Zn shares edges with 7 Ba, and corners with 2 Ba and 4 Zn (Zn–O/Se–Zn 114 to 180°).", "Another structure of this formula, one from OQMD in space group P6_3mc, lies 14 meV per atom above the crystal.", "No moments survive from a start with parallel spins.", "The band gap is direct, at Γ."]}, "run_times": {"relaxation_and_ground_state": ["The learned potential PET-MAD, first guess at the structure, which DFT may not use (16 atoms): 13 s on 4 vCPUs (AMD EPYC).", "r²SCAN single point, 4 runs: from 13 s (8 atoms, 72 k-points, spin-polarised) to 19 s (16 atoms, 24 k-points, spin-polarised) on 4 vCPUs (AMD EPYC), summing to 65 s.", "r²SCAN relaxation, 3 runs: from 9 s (8 atoms, 72 k-points, 2 steps) to 31 s (16 atoms, 30 k-points, 8 steps) on 4 vCPUs (AMD EPYC), summing to 67 s.", "r²SCAN relaxation (16 atoms, 112 k-points, 2 steps): 11 s on 16 vCPUs (AMD EPYC).", "r²SCAN single point with band energies, 2 runs (8 atoms, 72 k-points): 8 s (bands at 4 k-points) and 13 s (bands at 82 k-points) on 4 vCPUs (AMD EPYC).", "Together these used 14 vCPU-minutes."]}}